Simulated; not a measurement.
{"formula": "RbTlF4", "space_group": "Pbcm", "property": "lattice thermal conductivity", "of": {"temperature_K": 300}, "method": {"name": "harmonic phonons by finite displacements in r²SCAN", "program": "Our DFT code for the forces and phonopy 4.13 for the interpolation, with our own scripts for the force constants and sums", "known_error": "In our tests of r²SCAN, 11 of 136 crystals with a measured structure had an imaginary mode, and in 7 crystals whose lowest mode was at 20i to 73i cm⁻¹, VASP's lay within 9 cm⁻¹ of it."}, "notes": ["The vibrations are calculated without spin–orbit coupling, which can shift them with such heavy atoms.", "The remaining notes are on the crystal's structure and ground state.", "The crystal's relaxation began in space group Pca2_1 with 24 atoms in the primitive cell, and ended within 0.03 Å of the higher symmetry of space group Pbcm.", "The gap of a halide in r²SCAN is typically 25 to 35% too narrow, by our tests."], "caution": "Some of these results are doubtful; see the notes after them.", "values": {"conductivity_W_per_m_K": null}, "structure": {"cell": {"a": 6.226, "b": 8.295, "c": 8.429}, "sites": [["Rb", "4d", 0.4841, 0.1892, 0.25], ["Tl", "4a", 0, 0, 0], ["F", "4c", 0.1417, 0.25, 0], ["F", "4d", 0.1132, 0.5258, 0.25], ["F", "8e", 0.3017, 0.5772, 0.5671]], "relaxed_in": "r²SCAN", "starting_structure": "a calculated one from the Materials Project"}, "ground_state": {"method": "r²SCAN", "program": "our DFT code", "energy_above_hull_meV_per_atom": 0, "magnetic_order": "none"}, "notes_on_the_results": {"notes": ["No conductivity was calculated, since the Boltzmann equation needs every phonon to be real.", "There are imaginary modes at 2 of the 8 wavevectors that were calculated. The lowest calculated mode is 21i cm⁻¹ at Γ. It has 91% of its kinetic energy on F. F moves furthest. So the crystal would probably distort at 0 K, unless zero-point motion prevents it. Heat can make such a structure stable, which harmonic phonons can't show.", "The remaining notes are on the crystal's structure and ground state.", "Learned potentials relaxed some other structures of this formula and put them higher, and DFT didn't calculate them, so one may still be lower."]}, "run_times": {"this_property": ["Our DFT code, r²SCAN single point (24 atoms, 64 k-points): 37 s on 4 vCPUs (AMD EPYC).", "Our DFT code, r²SCAN single point, 92 runs: from 10 s (24 atoms, 64 k-points) to 51 s (48 atoms, 32 k-points) on 16 vCPUs, summing to 40 min.", "Our DFT code, r²SCAN DFPT permittivity and Born charges with their ground state (24 atoms, 24 k-points, further k-points of its own for the field's response): 32 s on 16 vCPUs (AMD EPYC).", "phonopy, phonon spectrum and thermal properties from given force constants (24 atoms): 5 s on 4 vCPUs (AMD EPYC).", "phonopy, phonon density of states from given force constants (24 atoms): 3 s on 4 vCPUs (AMD EPYC).", "Together these used 11 vCPU-hours."]}}